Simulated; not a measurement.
{"formula": "ZnMnTeO6", "space_group": "P-31c", "property": "magnetic ground state among collinear orders", "method": {"name": "r²SCAN+U (U = 1.7 eV on Mn)", "program": "dft", "known_error": "On oxides and halides with a U in our tests, it told rightly whether a magnet has a net moment or is an antiferromagnet in 158 of 184, missed measured ordered moments by 0.3 μB on average, and gave an order to 10 of 11 that really have none. Its competing phases and elements may have used one too. Put on one zero, their energies agreed within 0.13 meV per atom in nine of ten, but about one magnetic run in fifty ended in another state."}, "notes": ["The moments are spins alone, and a site's is that within a sphere whose radius is about 0.4 of its atom's shortest bond.", "The values with spin–orbit coupling rest on a further run, with no atom moved and the spins started along c. All the others leave it out.", "In our tests on oxides, the gap in r²SCAN with a U missed measured ones by 0.5 eV on average, and was about as often too wide as too narrow."], "caution": "Some of these results are doubtful; see the notes after them.", "structure": {"cell": {"a": 4.981, "c": 8.979}, "sites": [["Zn", "2b", 0, 0, 0], ["Mn", "2c", "1/3", "2/3", 0.25], ["Te", "2d", "2/3", "1/3", 0.25], ["O", "12i", 0.0042, 0.3584, 0.1342]], "relaxed_in": "r²SCAN+U (U = 1.7 eV on Mn)", "starting_structure": "a calculated one from the Alexandria database"}, "values": {"magnetic_order": "antiferromagnetic", "kind_of_order_is_decided_in_this_method": true, "net_moment_μB_per_formula_unit": 0.0, "site_moments_μB": {"Mn": [2.59, -2.59]}, "with_spin_orbit": {"sizes_of_spin_moments_μB": {"Mn": 2.59}}, "without_it_on_the_same_k_points": {"sizes_of_spin_moments_μB": {"Mn": 2.59}}, "list_of_orders": [{"order": "the ground state's order (spins opposed in 2/3 of the Mn–Mn pairs at 4.98 Å and 1/3 at 5.33 Å)", "energy_meV_per_magnetic_atom": -2.4}, {"order": "spins opposed in 2/3 of the Mn–Mn pairs at 4.98 Å and half at 5.33 Å", "energy_meV_per_magnetic_atom": -2.2}, {"order": "spins opposed in 2/3 of the Mn–Mn pairs at 4.98 Å and 2/3 at 5.33 Å", "energy_meV_per_magnetic_atom": -2.0}, {"order": "parallel spins", "energy_meV_per_magnetic_atom": 0}]}, "ground_state": {"method": "r²SCAN+U", "program": "dft", "energy_above_hull_meV_per_atom": 0}, "notes_on_the_results": {"notes": ["By their coarse meshes of k-points, the list's energies can be several meV off.", "Spins are opposed in 2/3 of the Mn–Mn pairs at 4.98 Å and in 1/3 at 5.33 Å. The spins form (100) layers 1.4 to 2.9 Å apart, two up and two down.", "This is the lowest state found from seven collinear starts. The list's distances and energies, per Mn, are from rougher runs with fewer k-points, on the structure relaxed from parallel spins. With the full k-points, and relaxed only where that promised a gain, this state lies 2.3 meV per Mn below parallel spins. Relaxing this order promised next to no gain, so its structure is the one to which the parallel start relaxed. The list leaves out further states, from +0.3 up."]}}